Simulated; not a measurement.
{"formula": "V2CuAl", "space_group": "P2_1/m", "property": "plasma frequency and Fermi velocity", "method": {"name": "r²SCAN", "program": "The DFT code and BoltzTraP2 26.3.1", "known_error": "In our tests on 28 metals, its plasma frequencies missed the measured ones by 13% in the median and were mostly too high, most of all in the magnets Fe and FeSn, at 1.7 and 2.6 times the measured."}, "notes": ["BoltzTraP2 interpolated the bands from 536 irreducible k-points. The sums over the Fermi surface are at 300 K, without spin–orbit coupling. The plasma frequency is Drude's, unscreened. All electrons are taken to have one mean free path λ, which isn't calculated. Correlations that make electrons heavier are left out."], "structure": {"cell": {"a": 3.975, "b": 3.137, "c": 8.455, "beta": 91.35}, "sites": [["V", "2e", 0.0061, 0.25, 0.1186], ["V", "2e", 0.4938, 0.25, 0.8753], ["Cu", "2e", 0.5242, 0.25, 0.3786], ["Al", "2e", 0.9771, 0.25, 0.6299]], "relaxed_in": "r²SCAN", "starting_structure": "a calculated one from the Alexandria database"}, "values": {"plasma_frequency_eV": 4.25, "rms_fermi_velocity_1e5_m_per_s": 4.11, "resistivity_times_mean_free_path_1e-16_ohm_m2": 12.7, "lowest_plasma_frequency_eV": 2.89, "highest_plasma_frequency_eV": 5.2, "resistivity_times_mean_free_path_along_best_axis_1e-16_ohm_m2": 8.06, "resistivity_times_mean_free_path_along_worst_axis_1e-16_ohm_m2": 30.9}, "ground_state": {"method": "r²SCAN", "program": "dft", "energy_above_hull_meV_per_atom": 80, "magnetic_order": "none"}, "notes_on_the_results": {"notes": ["The plasma frequency is 5.20 eV along b, 4.35 at 6° from a and 2.89 at 6° from the normal to the ab plane, with a root mean square of 4.25. On their own k-mesh, these sums have 0.54 states per eV and atom at the Fermi level.", "The resistivity times λ is 8.06 × 10⁻¹⁶ Ω m² along b, 12.4 at 4° from a and 30.9 at 4° from the normal to the ab plane, with a harmonic mean of 12.7."]}, "run_times": {"this_property": ["r²SCAN single point with band energies, 3 runs (8 atoms, 440 k-points): from 8 s (bands at 202 k-points) to 11 s (bands at 320 k-points) on 16 vCPUs (AMD EPYC), summing to 30 s.", "BoltzTraP2, band interpolation and Boltzmann transport, 2 runs (8 atoms): 4 s (7 bands, 202 irreducible k-points) and 5 s (8 bands, 536 irreducible k-points) on 4 vCPUs (AMD EPYC).", "Together these used 8.6 vCPU-minutes."]}}